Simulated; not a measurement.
{"material": "amorphous SiO₂/largely crystalline HfO₂ with an oxide layer of Gd", "family": "dipole layers between amorphous silica and largely crystalline hafnia", "design": {"dopant": "Gd", "codopant": null, "share": 50}, "added_cations_1e14_per_cm2": {"Gd": 7.26}, "method": "Learned potentials made this structure. NEP89 quenched the two films, and PET-MAD relaxed them, and then, with every mass set to 25 u, melted the middle of the stack at 5000 K, held it at 3200 K for 4.5 ps, cooled it to 1400 K in 9 ps and then to 100 K, and relaxed it. r²SCAN in VASP at 420 eV (PAW, Γ point, dipole correction) then relaxed it for up to 12 steps, towards 0.12 eV/Å. Atoms tagged 0 stayed where the potentials put them, and those tagged 2 moved as one body. A threshold shift is the vacuum step of a blank, which is the same stack with a layer of HfO₂, less this stack's. The learned potential is poor for open 4f shells, so it melted Y in place of Gd, and only the DFT relaxation tells the two apart. There Gd is trivalent, with its 4f electrons held in the core, so their levels are left out of the gap. Our DFT code has no PAW file of Eu, Gd or Yb with 4f in the core, so VASP calculated these cells. The undoped ones are our DFT code's.", "check_against_measurements": "This method missed its check: for six elements, differences between mean shifts were 0.32 V off, where 0.25 was allowed and predicting no change gives 0.44. That supports a large change's direction, and not its size. The other quantities are unchecked. Measured with Gd alone, in other stacks: about −0.35 V from a cap of unknown dose, though +0.11 V without the gate's silicon overlayer (Caraveo-Frescas et al., Applied Physics Letters, 2012).", "limits": "There is no silicon channel, gate metal or fixed charge, and the layer was put at the interface by hand. The potentials have no explicit long-range electrostatics. PET-MAD's energies favour large dipoles more than r²SCAN's do, so it probably exaggerates differences between layers. The slab's free faces can set its gap. The melt's height is fixed by an assumed volume for each oxide, which the added thickness mostly repeats.", "note": "This is one small glass. Its step scatters from glass to glass by 0.6 to 1.2 V, depending on the layer, so only the mean of many is a prediction. A state's shares are of its weight inside VASP's PAW spheres, and another division would give other shares.", "zero_of_the_shifts": "The blank only adds HfO₂ to HfO₂, which should shift nothing, yet its vacuum step lies 0.26 ± 0.05 V from that of the stack with no layer, for an unknown cause. So the zero of these shifts is unsure by about that much, and those from the blank were mostly more negative than the measured ones.", "threshold_shift_of_all_cells_V": {"mean": -0.396, "standard_error": 0.07, "cells": 127, "mean_from_the_stack_with_no_layer": -0.132}, "r2SCAN": {"vacuum_step_hafnia_less_silica_eV": -1.647, "slab_gap_eV": 4.283, "highest_filled_state_shares": {"O": 0.88, "Si": 0.0, "Hf": 0.01, "Gd": 0.11}, "lowest_empty_state_shares": {"O": 0.17, "Si": 0.0, "Hf": 0.72, "Gd": 0.11}, "threshold_shift_V": 0.621, "largest_force_left_eV_per_angstrom": 0.086, "dopants": {"Gd": {"effective_coordination_number": 4.9, "oxygen_bond_angstrom": 2.269, "share_of_its_oxygens_on_Si": 0.41, "share_of_its_oxygens_on_Hf": 0.55}}, "Si_O_Si_bridges": 43, "oxygens_on_one_Si": 10, "O_O_bonds": 0}, "structure_from_the_learned_potentials": {"cell_angstrom": [10.5, 10.5, 29.0], "elements": "O Si O Si O O O O O O Si O Si O O O O Si O Si O O O Si O O Si O O O O Si Si Si O O Si O Si O O O O O O O Si Si Si O Si O Si Si O Si O O O O Si O Si Si O O O O O O Si O O Hf O O O O O O O Hf O O Hf O O Hf Hf Hf Hf O O O O O Hf O O O O O Hf O Hf Hf Hf O Hf O Hf Hf O O O Hf O Hf Hf O O O O Hf O O O O O O Hf O O Hf O O Hf O O Hf Hf O O O O O Gd O O Gd Gd Gd Gd O O O Gd O O O Gd O Gd O", "tags": "10001100010110110101101110011001111100011100111000100111100001000000010011211212221112221112221121211221212112211211211221221222211222112112221111111111111111111111", "positions_angstrom": [[1.34, 2.817, 10.341], [8.499, 0.38, 6.321], [6.005, 5.307, 7.914], [9.253, 5.872, 6.856], [7.93, 2.112, 11.778], [7.045, 3.591, 9.69], [2.183, 1.842, 8.102], [8.112, 10.235, 7.765], [0.698, 2.908, 6.182], [5.762, 9.248, 9.475], [9.8, 2.844, 7.029], [10.372, 5.801, 10.343], [0.984, 1.711, 9.214], [5.594, 0.103, 7.295], [3.302, 3.539, 12.075], [7.844, 8.453, 13.263], [1.512, 9.627, 7.771], [4.401, 9.161, 10.457], [10.091, 1.973, 8.365], [9.447, 7.031, 9.722], [4.506, 4.316, 9.783], [7.318, 10.379, 5.309], [6.897, 1.018, 9.582], [4.706, 4.003, 11.372], [4.245, 0.044, 11.23], [7.854, 5.862, 6.024], [1.434, 7.113, 6.007], [9.557, 10.021, 11.758], [3.058, 8.647, 9.631], [1.994, 0.681, 5.742], [9.397, 4.352, 7.395], [0.365, 9.577, 10.907], [8.881, 9.67, 13.193], [1.703, 3.012, 11.908], [0.743, 4.215, 12.408], [4.108, 8.049, 11.742], [5.011, 2.874, 6.106], [5.503, 6.865, 5.806], [4.252, 7.87, 5.814], [8.056, 7.105, 10.482], [1.567, 9.201, 11.999], [0.844, 0.331, 10.025], [9.069, 6.907, 8.12], [4.816, 9.271, 5.098], [10.438, 8.341, 9.958], [1.79, 6.567, 12.052], [7.672, 1.958, 13.392], [2.5, 8.381, 8.162], [2.096, 2.129, 6.498], [8.59, 2.023, 6.299], [2.58, 7.936, 12.436], [5.71, 4.23, 5.525], [5.738, 3.947, 8.79], [0.366, 5.737, 11.905], [6.108, 2.166, 13.836], [6.888, 2.243, 10.585], [8.187, 0.492, 13.804], [1.685, 7.072, 7.627], [0.053, 6.23, 5.888], [9.991, 10.393, 6.015], [1.025, 9.971, 6.241], [5.572, 5.008, 12.238], [6.66, 10.376, 8.477], [6.28, 5.552, 6.313], [3.852, 8.416, 7.281], [5.303, 1.534, 5.224], [3.381, 3.003, 6.072], [5.571, 2.79, 7.651], [1.128, 8.597, 5.412], [8.498, 3.099, 14.158], [5.718, 0.02, 5.672], [2.946, 6.941, 5.321], [1.167, 0.139, 20.159], [8.187, 9.346, 18.625], [6.411, 9.31, 22.082], [8.179, 7.966, 20.09], [1.3, 9.085, 16.264], [6.408, 4.064, 22.083], [9.953, 2.879, 18.113], [8.161, 3.738, 23.894], [8.161, 8.989, 23.895], [4.659, 5.178, 22.377], [6.435, 5.52, 18.164], [1.811, 1.677, 12.79], [9.935, 1.533, 19.705], [9.91, 9.312, 22.078], [1.167, 1.295, 23.842], [8.159, 10.427, 22.369], [1.145, 4.175, 18.553], [2.758, 1.439, 19.796], [8.115, 4.151, 18.571], [9.913, 1.337, 21.888], [4.661, 1.295, 23.841], [2.907, 4.065, 22.084], [6.054, 3.072, 18.803], [7.363, 5.997, 14.478], [4.661, 10.426, 22.37], [4.643, 0.495, 20.122], [1.158, 3.736, 23.902], [2.723, 0.396, 18.034], [9.797, 8.127, 18.082], [6.41, 6.588, 21.892], [2.909, 7.842, 23.473], [8.095, 5.462, 20.23], [2.909, 2.589, 23.469], [4.678, 4.415, 18.19], [9.91, 2.591, 23.47], [1.49, 3.721, 16.609], [1.063, 9.372, 18.305], [1.156, 8.989, 23.896], [1.16, 5.176, 22.376], [9.909, 6.816, 19.756], [2.838, 5.595, 18.07], [2.912, 1.342, 21.881], [8.241, 2.65, 19.966], [2.924, 6.864, 19.722], [4.656, 3.736, 23.897], [6.405, 6.84, 19.732], [1.436, 10.198, 14.624], [9.913, 4.061, 22.083], [8.153, 1.299, 23.839], [1.14, 7.979, 19.838], [1.166, 6.548, 23.845], [1.159, 10.428, 22.368], [1.236, 5.477, 20.226], [2.914, 6.592, 21.889], [2.908, 9.316, 22.087], [9.91, 6.587, 21.892], [8.162, 6.547, 23.847], [9.873, 0.137, 18.235], [6.554, 1.449, 19.779], [6.408, 1.338, 21.883], [4.661, 8.985, 23.895], [6.411, 7.839, 23.474], [4.61, 5.429, 20.138], [9.903, 5.343, 18.385], [9.91, 7.844, 23.471], [1.126, 2.698, 19.991], [4.663, 7.99, 19.972], [6.408, 2.59, 23.467], [8.162, 5.177, 22.374], [4.66, 6.545, 23.851], [2.613, 8.114, 14.062], [3.228, 2.98, 18.591], [10.098, 9.237, 14.196], [2.9, 8.165, 18.018], [9.225, 7.102, 14.791], [8.207, 0.14, 20.25], [6.549, 8.207, 18.138], [4.102, 1.314, 12.878], [10.018, 3.123, 15.825], [2.882, 2.099, 16.384], [7.206, 6.572, 12.323], [5.417, 2.488, 11.286], [0.809, 1.307, 15.545], [4.61, 3.805, 16.269], [4.717, 9.451, 18.382], [6.628, 0.258, 18.192], [3.327, 0.537, 14.813], [8.021, 3.834, 16.62], [2.153, 7.025, 16.041], [0.387, 6.117, 15.598], [6.566, 4.12, 15.069], [9.643, 6.286, 12.809]]}, "structure_after_r2SCAN": {"cell_angstrom": [10.5, 10.5, 29.0], "elements": "O Si O Si O O O O O O Si O Si O O O O Si O Si O O O Si O O Si O O O O Si Si Si O O Si O Si O O O O O O O Si Si Si O Si O Si Si O Si O O O O Si O Si Si O O O O O O Si O O Hf O O O O O O O Hf O O Hf O O Hf Hf Hf Hf O O O O O Hf O O O O O Hf O Hf Hf Hf O Hf O Hf Hf O O O Hf O Hf Hf O O O O Hf O O O O O O Hf O O Hf O O Hf O O Hf Hf O O O O O Gd O O Gd Gd Gd Gd O O O Gd O O O Gd O Gd O", "tags": "10001100010110110101101110011001111100011100111000100111100001000000010011211212221112221112221121211221212112211211211221221222211222112112221111111111111111111111", "positions_angstrom": [[1.339, 2.856, 10.335], [8.499, 0.38, 6.321], [6.005, 5.307, 7.914], [9.253, 5.872, 6.856], [7.977, 2.075, 11.72], [7.072, 3.6, 9.66], [2.183, 1.842, 8.102], [8.112, 10.235, 7.765], [0.698, 2.908, 6.182], [5.808, 9.211, 9.444], [9.8, 2.844, 7.029], [10.368, 5.819, 10.343], [0.99, 1.736, 9.215], [5.594, 0.103, 7.295], [3.323, 3.567, 12.059], [7.847, 8.59, 13.282], [1.512, 9.627, 7.771], [4.447, 9.135, 10.41], [10.091, 1.973, 8.365], [9.479, 7.068, 9.709], [4.54, 4.362, 9.809], [7.318, 10.379, 5.309], [6.872, 1.019, 9.573], [4.742, 4.032, 11.393], [4.295, 0.027, 11.165], [7.854, 5.862, 6.024], [1.434, 7.113, 6.007], [9.601, 10.025, 11.718], [3.079, 8.637, 9.624], [1.994, 0.681, 5.742], [9.397, 4.352, 7.395], [0.413, 9.587, 10.874], [8.956, 9.737, 13.176], [1.722, 3.048, 11.897], [0.774, 4.261, 12.419], [4.18, 8.026, 11.693], [5.011, 2.874, 6.106], [5.503, 6.865, 5.806], [4.252, 7.87, 5.814], [8.102, 7.216, 10.481], [1.626, 9.211, 11.959], [0.893, 0.355, 10.021], [9.069, 6.907, 8.12], [4.816, 9.271, 5.098], [10.509, 8.353, 9.912], [1.84, 6.578, 11.981], [7.752, 2.006, 13.34], [2.5, 8.381, 8.162], [2.096, 2.129, 6.498], [8.59, 2.023, 6.299], [2.639, 7.939, 12.375], [5.71, 4.23, 5.525], [5.738, 3.947, 8.79], [0.388, 5.784, 11.9], [6.186, 2.14, 13.798], [6.918, 2.254, 10.554], [8.38, 0.604, 13.823], [1.685, 7.072, 7.627], [0.053, 6.23, 5.888], [9.991, 10.393, 6.015], [1.025, 9.971, 6.241], [5.613, 4.999, 12.306], [6.66, 10.376, 8.477], [6.28, 5.552, 6.313], [3.852, 8.416, 7.281], [5.303, 1.534, 5.224], [3.381, 3.003, 6.072], [5.571, 2.79, 7.651], [1.128, 8.597, 5.412], [8.539, 3.231, 14.008], [5.718, 0.02, 5.672], [2.946, 6.941, 5.321], [1.264, 0.197, 20.033], [8.295, 9.412, 18.488], [6.511, 9.406, 21.926], [8.283, 8.035, 19.947], [1.376, 9.094, 16.159], [6.508, 4.159, 21.927], [10.052, 2.947, 18.0], [8.261, 3.833, 23.738], [8.261, 9.084, 23.739], [4.759, 5.273, 22.221], [6.523, 5.576, 18.042], [1.833, 1.704, 12.773], [10.032, 1.59, 19.561], [10.009, 9.407, 21.922], [1.267, 1.391, 23.686], [8.259, 10.522, 22.213], [1.235, 4.22, 18.452], [2.85, 1.481, 19.663], [8.206, 4.2, 18.45], [10.013, 1.432, 21.732], [4.761, 1.391, 23.685], [3.007, 4.16, 21.928], [6.142, 3.132, 18.698], [7.414, 6.118, 14.472], [4.761, 10.521, 22.214], [4.747, 0.556, 19.968], [1.258, 3.831, 23.746], [2.782, 0.447, 17.91], [9.877, 8.169, 17.92], [6.51, 6.683, 21.736], [3.009, 7.937, 23.317], [8.19, 5.533, 20.087], [3.009, 2.684, 23.313], [4.77, 4.476, 18.104], [10.01, 2.686, 23.314], [1.61, 3.786, 16.531], [1.157, 9.419, 18.17], [1.255, 9.084, 23.74], [1.26, 5.272, 22.22], [9.995, 6.88, 19.607], [2.942, 5.64, 17.973], [3.012, 1.437, 21.725], [8.336, 2.698, 19.815], [3.017, 6.932, 19.588], [4.756, 3.831, 23.741], [6.514, 6.911, 19.582], [1.499, 10.246, 14.558], [10.013, 4.156, 21.927], [8.253, 1.394, 23.683], [1.217, 8.031, 19.688], [1.266, 6.644, 23.689], [1.258, 10.523, 22.212], [1.333, 5.542, 20.091], [3.014, 6.687, 21.733], [3.008, 9.411, 21.931], [10.009, 6.683, 21.736], [8.262, 6.643, 23.691], [9.981, 0.18, 18.119], [6.656, 1.506, 19.633], [6.508, 1.434, 21.727], [4.761, 9.081, 23.739], [6.511, 7.935, 23.318], [4.709, 5.502, 20.013], [9.997, 5.392, 18.266], [10.01, 7.939, 23.315], [1.225, 2.736, 19.85], [4.772, 8.045, 19.8], [6.508, 2.686, 23.311], [8.262, 5.273, 22.218], [4.76, 6.64, 23.695], [2.716, 8.109, 13.99], [3.35, 3.034, 18.514], [10.185, 9.269, 14.143], [2.971, 8.209, 17.908], [9.281, 7.188, 14.859], [8.306, 0.206, 20.113], [6.683, 8.252, 17.989], [4.163, 1.299, 12.825], [10.125, 3.266, 15.669], [2.997, 2.149, 16.286], [7.198, 6.711, 12.322], [5.458, 2.524, 11.268], [0.893, 1.357, 15.461], [4.671, 3.886, 16.19], [4.823, 9.511, 18.184], [6.773, 0.328, 18.05], [3.395, 0.493, 14.752], [8.095, 3.872, 16.516], [2.258, 6.987, 15.941], [0.46, 6.055, 15.507], [6.604, 4.197, 14.965], [9.703, 6.391, 12.815]]}, "run_times": ["melt and quench of 2 cells with the learned potential PET-MAD, 64 runs (164 atoms): 2,354 to 4,982 s each on 4 vCPUs (AMD EPYC, Intel Xeon).", "r²SCAN relaxation in VASP, 128 runs (164 atoms): 1,077 to 14,718 s each on 16 vCPUs (AMD EPYC, Intel Xeon).", "HSE06 single point in VASP, 4 runs (164 atoms): 1,086 to 1,858 s each on 16 vCPUs (AMD EPYC)."]}